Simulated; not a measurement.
{"formula": "La2AgP2O", "space_group": "C2/m", "property": "point defect", "of": {"defect": "interstitial H"}, "method": {"name": "HSE06 supercell at one k-point, with the atoms held where r²SCAN left them after a search in PBEsol, and corrected for its size", "program": "VASP 6.6.1, with our DFT code for the band gap and the permittivities, our DFT code for the step to the valence-band top, and pydefect 0.10.1 for the correction", "known_error": "Hydrogen's levels were 0.09 eV from measured ones on average in eight semiconductors. Any check of this hybrid's levels against measurement, here or in the notes, used r²SCAN's step from the supercell's highest filled level to the valence-band top. None was repeated with the hybrid's own step, which is used here. That step is calculated in our DFT code, and is taken to be the same in VASP."}, "notes": ["Charges from +1 to −1 were calculated, in a supercell of 48 atoms whose images lie 10.0 Å apart. There, at one mean-value k-point, away from Γ, VASP relaxed 13 defect structures with PBEsol, and then, with r²SCAN, the best at each charge that the defect held. A relaxation stops, often at its first step in the second functional, once it is predicted to gain under 4 meV more in the first or 8 meV in the second, and that gain is counted. One that runs out of steps may have up to 50 meV left. The size correction (after Kumagai and Oba) uses a static permittivity of 23 to 30 by axis, from our DFT code's perturbation theory with r²SCAN. That functional gives this crystal a direct gap of only 0.41 eV, so the permittivity is a rough one, from a coarse k-mesh that avoids the points of high symmetry.", "Only its likeliest places were calculated, so a lower one may have been missed. Only the nearest neighbours are listed, so longer bonds may be left out.", "The remaining notes are on the crystal's structure and ground state.", "r²SCAN puts Cu's and Ag's filled d levels too high, so such a compound's gap is typically 0.6 to 1.1 eV too narrow, and can close."], "caution": "Some of these results are doubtful; see the notes after them.", "structure": {"cell": {"a": 15.312, "b": 4.34, "c": 10.157, "beta": 131.01}, "sites": [["La", "4i", 0.1339, 0, 0.3119], ["La", "4i", 0.1726, 0, 0.7307], ["Ag", "4i", 0.4109, 0, 0.1223], ["P", "4i", 0.1517, 0, 0.0312], ["P", "4i", 0.454, 0, 0.55], ["O", "4i", 0.278, 0, 0.6286]], "relaxed_in": "r²SCAN", "starting_structure": "a calculated one, made by putting other elements into a structure from the Materials Project or the Crystallography Open Database and relaxing it with the learned potential PET-OMat"}, "values": {"host_band_gap_eV": 0.58, "stable_charges": [1, -1], "transition_levels": [{"charges": "+1/-1", "above_valence_band_eV": 0.24, "below_conduction_band_eV": 0.34}]}, "ground_state": {"method": "r²SCAN", "program": "our DFT code", "energy_above_hull_meV_per_atom": 6, "magnetic_order": "none"}, "notes_on_the_results": {"notes": ["VASP then ran HSE06 on three of the defect's structures and on the perfect cell, with the atoms held. Those are the states that were stable in r²SCAN or might become so, and the hybrid hasn't tested any other charge. The valence-band top is the perfect cell's highest level, moved by HSE06's own step from its k-point to the true top, and the gap of 0.6 eV is HSE06's by our DFT code. The step from the perfect cell's highest filled level to the valence-band top is 0.56 eV, by two HSE06 runs in our DFT code on r²SCAN's structures: the perfect supercell at its one k-point, and the crystal's own cell on a k-mesh. Having only one k-point shifts that level, usually downwards through the exact exchange, and counting the step from it cancels that error.", "As the Fermi level rises through the gap, the defect's charge goes from +1 to −1. (+1/−1) lies 0.24 eV above the valence-band top and 0.34 eV below the conduction-band bottom. It takes more than one electron at once (negative U), and there the charge 0 lies 0.23 eV higher by a hydrogen-like estimate.", "Counting from the valence-band top, the study from r²SCAN's energies, in the same gap, has (+1/−1) at 0.25 eV.", "At a charge of +1, it has 1 P at 1.49 Å. At a charge of −1, it has 1 Ag at 1.78 Å.", "Much of the conduction-band bottom lies on La, whose 4f levels r²SCAN misplaces, so the defect's levels are less sure than usual."]}, "run_times": {"this_property": ["Our DFT code, r²SCAN single point (12 atoms, 40 k-points): 7 s on 4 vCPUs (Intel Xeon).", "Our DFT code, HSE06 single point with band energies (12 atoms, 72 k-points, bands at 3 k-points): 4.6 min on 16 vCPUs (Intel Xeon).", "Our DFT code, HSE06 single point (12 atoms, 72 k-points): 2.4 min on 16 vCPUs (Intel Xeon).", "Our DFT code, r²SCAN single point with band energies (12 atoms, 81 k-points, bands at 4 k-points): 13 s on 4 vCPUs (Intel Xeon).", "Our DFT code, r²SCAN DFPT permittivity and Born charges with their ground state (12 atoms, 45 k-points): 2.1 min on 16 vCPUs (Intel Xeon).", "Our DFT code, r²SCAN DFPT Γ-point phonons with their ground state (12 atoms, 45 k-points): 9.3 min on 16 vCPUs (Intel Xeon).", "pydefect, finite-size charge corrections, 15 runs: 2 to 3 s each on 4 vCPUs, summing to 36 s.", "Our DFT code, HSE06 single point of the perfect supercell for the step to the valence-band top (48 atoms, 1 k-point): 23 s on 16 vCPUs (Intel Xeon).", "Our DFT code, HSE06 single point with band edges for the step to the valence-band top (12 atoms, 112 k-points): 1.8 min on 16 vCPUs (Intel Xeon).", "Its runs, timed or not, include those on the perfect crystal, and the semilocal search for the defect's structures."]}}